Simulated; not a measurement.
{"formula": "SrCa3Mg3", "space_group": "Cmmm", "property": "electric field gradients and quadrupole couplings", "method": {"name": "r²SCAN", "program": "dft", "known_error": "In our tests on 74 crystals, 83 quadrupole couplings of various elements lay typically 10% from the measured ones, and within 25% four times in five, though small ones can be far off."}, "notes": ["The gradients are for atoms at rest. Vzz is the tensor's principal value of largest size. A coupling is the size of eQVzz/h, for the isotope's tabulated quadrupole moment Q (Stone, IAEA, INDC(NDS)-0833, 2021). A site's number counts its element's sites in the structure's order."], "caution": "Some of these results are doubtful; see the notes after them.", "values": {"sites": {"Sr": {"Vzz_1e21_V_per_m2": -2.32, "asymmetry": 0.82, "isotope": "87Sr", "quadrupole_coupling_size_MHz": 17.1, "highest_NQR_line_MHz": 2.69}, "Ca1": {"Vzz_1e21_V_per_m2": -1.52, "asymmetry": 0.08, "isotope": "43Ca", "quadrupole_coupling_size_MHz": 1.5, "highest_NQR_line_MHz": 0.322}, "Ca2": {"Vzz_1e21_V_per_m2": 1.07, "asymmetry": 0.41, "isotope": "43Ca", "quadrupole_coupling_size_MHz": 1.06, "highest_NQR_line_MHz": 0.223}, "Ca3": {"Vzz_1e21_V_per_m2": 0.68, "asymmetry": 0.09, "isotope": "43Ca", "quadrupole_coupling_size_MHz": 0.667, "highest_NQR_line_MHz": 0.143}, "Mg1": {"Vzz_1e21_V_per_m2": -0.25, "asymmetry": 0.18, "Vzz_axis": "along c (towards a neighbouring Mg)", "isotope": "25Mg", "quadrupole_coupling_size_MHz": 1.2, "highest_NQR_line_MHz": 0.356}, "Mg2": {"Vzz_1e21_V_per_m2": 0.47, "asymmetry": 0.58, "Vzz_axis": "at 39° to its shortest bond (to Ca)", "isotope": "25Mg", "quadrupole_coupling_size_MHz": 2.24, "highest_NQR_line_MHz": 0.636}}}, "structure": {"cell": {"a": 10.756, "b": 11.875, "c": 7.917}, "sites": [["Sr", "4g", 0.2871, 0, 0], ["Ca", "4h", 0.2755, 0, 0.5], ["Ca", "4i", 0, 0.2194, 0], ["Ca", "4j", 0, 0.2395, 0.5], ["Mg", "4k", 0, 0, 0.2706], ["Mg", "8m", 0.25, 0.25, 0.2566]], "relaxed_in": "r²SCAN", "starting_structure": "a calculated one from the Alexandria database"}, "ground_state": {"method": "r²SCAN", "program": "dft", "energy_above_hull_meV_per_atom": 96, "magnetic_order": "none"}, "notes_on_the_results": {"notes": ["At Mg1, a coarser mesh of k-points changes the gradient by 22%.", "At Mg2, a coarser mesh of k-points changes the gradient by 10%.", "At Sr, Ca1, Ca2 and Ca3, a coarser mesh of k-points may change the gradient by up to a quarter, or by 0.04 × 10²¹ V/m² where it is small.", "Where the asymmetry is near 1, Vzz's sign and axis say little."]}, "run_times": {"this_property": ["r²SCAN single point with electric field gradients, 2 runs (14 atoms): 11 s (180 k-points) and 14 s (360 k-points) on 16 vCPUs (AMD EPYC)."]}}